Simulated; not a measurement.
{"formula": "Ti4Nb2In", "space_group": "C2/m", "property": "Bader charges", "method": {"name": "r²SCAN, with Bader's analysis of the density", "program": "our DFT code", "known_error": "In our tests on over 100 crystals, our DFT code's and VASP's mean charges of an element differed by 0.01 e in the median, and by about 0.3 e at most, in perchlorates, where our DFT code's match a calculation with all the electrons."}, "notes": ["Sites are numbered by element in the order of the structure's list, and are given only where an element's atoms differ by 0.05 e or more.", "A Bader charge is not an oxidation state: in a salt it's usually smaller, and in an alloy it also counts how the atoms share the space.", "Our own script averages the atoms' charges, and gives any maximum of the density on a bond between two like atoms of a non-metal or metalloid to those atoms.", "Electrons between the atoms, as in an electride, count as an atom's unless the density has a maximum there.", "The remaining notes are on the crystal's structure and ground state.", "r²SCAN can give a metal moments that are too large, or that the real one lacks, and can choose the wrong order."], "structure": {"cell": {"a": 19.418, "b": 4.678, "c": 2.866, "beta": 101.49}, "sites": [["Ti", "4i", 0.1475, 0, 0.8708], ["Ti", "4i", 0.4256, 0, 0.5167], ["Nb", "4i", 0.2857, 0, 0.6877], ["In", "2a", 0, 0, 0]], "relaxed_in": "r²SCAN", "starting_structure": "a calculated one from the Alexandria database"}, "values": {"mean_charges_e": {"Ti": 0.61, "Nb": -0.62, "In": -1.21}, "charges_of_unlike_sites_e": {"Ti1": 0.66, "Ti2": 0.56}, "mean_basin_volumes_Å3": {"Ti": 14.6, "Nb": 21.6, "In": 26.2}}, "ground_state": {"method": "r²SCAN", "program": "our DFT code", "energy_above_hull_meV_per_atom": 48, "magnetic_order": "ferromagnetic"}, "run_times": {"this_property": ["Our DFT code, r²SCAN single point with Bader charges (7 atoms, 960 k-points, spin-polarised): 54 s on 16 vCPUs (AMD EPYC)."]}}